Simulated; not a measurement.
{"formula": "Tl2NpW3O12", "space_group": "R-3m", "property": "Bader charges", "method": {"name": "r²SCAN+U (U = 1 eV on Np and 3 eV on W), with Bader's analysis of the density", "program": "our DFT code", "known_error": "In our tests on over 100 crystals, our DFT code's and VASP's mean charges of an element differed by 0.01 e in the median, and by about 0.3 e at most, in perchlorates, where our DFT code's match a calculation with all the electrons."}, "notes": ["A Bader charge is not an oxidation state: in a salt it's usually smaller, and in an alloy it also counts how the atoms share the space.", "Our own script averages the atoms' charges, and gives any maximum of the density on a bond between two like atoms of a non-metal or metalloid to those atoms.", "The values leave out spin–orbit coupling.", "The remaining notes are on the crystal's structure and ground state.", "The ground state's moments on neptunium are the spins alone, without the orbital moments that spin–orbit coupling brings. The real moments on neptunium, and their order, may be quite different, or they may vanish.", "With spin–orbit coupling a gap in r²SCAN+U is usually too narrow, so it needn't be nearer the real one than the gap without.", "r²SCAN+U can choose the wrong magnetic order, or give one to a crystal that really has none."], "caution": "The crystal's structure or ground state is in some doubt; see the notes after the results.", "structure": {"cell": {"a": 7.368, "c": 18.936}, "sites": [["Tl", "6c", 0, 0, 0.3363], ["Np", "3a", 0, 0, 0], ["W", "9d", 0.5, 0, 0.5], ["O", "18h", 0.1202, 0.8798, 0.1785], ["O", "18h", 0.1435, 0.8565, 0.9322]], "relaxed_in": "r²SCAN+U (U = 1 eV on Np and 3 eV on W)", "starting_structure": "a calculated one from the Alexandria database"}, "values": {"mean_charges_e": {"Tl": 0.84, "Np": 2.63, "W": 3.26, "O": -1.17}, "mean_basin_volumes_Å3": {"Tl": 34.9, "Np": 16.6, "W": 8.5, "O": 15.0}}, "ground_state": {"method": "r²SCAN+U", "program": "our DFT code", "energy_above_hull_meV_per_atom": 48, "magnetic_order": "antiferromagnetic"}, "notes_on_the_results": {"notes": ["The remaining notes are on the crystal's structure and ground state.", "The spins lie 7.4 Å or more apart and hardly couple, so they would be paramagnetic at all but the lowest temperatures.", "The ground state's band edges weren't searched for again with spin–orbit coupling, so its gap with that may be too wide."]}, "run_times": {"this_property": ["Our DFT code, r²SCAN+U single point with Bader charges (36 atoms, 64 k-points, spin-polarised): 40 s on 16 vCPUs (Intel Xeon)."]}}